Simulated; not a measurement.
{"formula": "Fe2As", "space_group": "P4/nmm", "property": "relaxed structure and ground state", "method": {"name": "r²SCAN+D4", "program": "dft", "in_general": "The crystal is relaxed with density functional theory in a plane-wave PAW code, using r²SCAN+D4, with spin. That is r²SCAN, a meta-GGA functional, with the D4 correction for dispersion forces. DFT starts from a learned potential's guess (PET-MAD or PET-OMat) where that lies near the starting structure, and from the starting structure too where the guess goes far. A few collinear magnetic orders are tried wherever a moment survives, and the relaxation keeps the starting symmetry unless such an order lowers it. All this is at 0 K, for perfectly ordered crystals, without zero-point energy, spin–orbit coupling or a Hubbard U. D4 adds an attraction between pairs of atoms, whose strength goes by their elements, their numbers of neighbours and their estimated charges, and a term for triples. For many elements the pairs' strength can change abruptly with the number of neighbours, which put steps of up to 40 meV per atom in the energies of their measured crystals as we scaled the cells. Such steps turned up with Be, Na, Mg, K, Ca, Cr, Mn, Fe, Co, Ni, Rb, Sr, Tc, Ru, Pd, In, Sn, Cs, Ba, Eu, Re, Os, Tl and Pb, though seldom with some of them. Smaller ones, of up to about 7 meV per atom, also turned up with some of the other elements, most often Mo and W.", "caveats": ["In our tests, without D4, r²SCAN made most magnetic metals' net moments too large, a few by over half. A weak moment can be several times too large, and even a large one may not be real.", "r²SCAN puts the magnetic metals Cr, Fe and Co too low in energy beside many of their compounds, so one that has been made can seem unstable, most of all where that element is among its competing phases. In our tests, the formation energies of CoSb, Co₂P, Zr₂Co, HfCo₂, FeGe, FeSi and Cr₃Si lay about 0.1 to 0.2 eV per atom above measured ones, but those of Pt's alloys with Cr or Fe (CrPt₃, FePt, FePt₃ and Fe₃Pt) lay about as far below."]}, "notes": ["r²SCAN puts the magnetic metals Cr, Fe and Co too low in energy beside many of their compounds, so one that has been made can seem unstable, most of all where that element is among its competing phases. In our tests, the formation energies of CoSb, Co₂P, Zr₂Co, HfCo₂, FeGe, FeSi and Cr₃Si lay about 0.1 to 0.2 eV per atom above measured ones, but those of Pt's alloys with Cr or Fe (CrPt₃, FePt, FePt₃ and Fe₃Pt) lay about as far below.", "In our tests, without D4, r²SCAN made most magnetic metals' net moments too large, a few by over half. A weak moment can be several times too large, and even a large one may not be real.", "The dispersion term of r²SCAN+D4 can change abruptly with an atom's number of neighbours. As we scaled measured crystals' cells, this put steps of up to 39 meV per atom in the energies of some with Fe. We didn't check this crystal or its elements' references for such a step. One could make its cell and energy wrong."], "values": {"volume_Å3_per_atom": 13.81, "density_g_per_cm3": 7.48, "formation_energy_eV_per_atom": -0.049, "band_gap_eV": 0.0, "magnetic_order": "antiferromagnetic", "net_spin_moment_μB_per_formula_unit": 0.0, "largest_atomic_spin_moment_μB": 2.92}, "structure": {"origin_choice": 2, "cell": {"a": 3.811, "c": 5.704}, "sites": [["Fe", "2a", 0.75, 0.25, 0], ["Fe", "2c", 0.25, 0.25, 0.2809], ["As", "2c", 0.25, 0.25, 0.718]], "relaxed_in": "r²SCAN+D4", "starting_structure": "a measured one from the Crystallography Open Database", "before_relaxation": {"space_group": "P4/nmm", "origin_choice": 2, "cell": {"a": 3.627, "c": 5.973}, "sites": [["Fe", "2a", 0.75, 0.25, 0], ["Fe", "2c", 0.25, 0.25, 0.33], ["As", "2c", 0.25, 0.25, 0.735]]}}, "measured": ["Measured at an unlisted temperature: a = 3.627 Å and c = 5.973 Å (Arkiv foer Kemi, Mineralogi och Geologi, B 12, 1, 1935; COD 1011298). Cells that old were often given in kX units, and so may be 0.2% too short. The relaxed volume is 5.4% larger. In the measured cell, the relaxed fractional coordinates put every atom within 0.30 Å of its measured place. One Fe atom's 4 nearest Fe in the measured crystal lie at a mean of 2.68 Å, and in the relaxed one the same atoms lie at a mean of 2.49 Å. Either the calculation or the measurement may be at fault, since published coordinates are often much less sure than the cell."], "notes_on_the_results": {"notes": ["Relaxed Fe₂As: space group P4/nmm, 6 atoms in the primitive cell, 13.81 Å³ per atom, 7.48 g/cm³", "Neighbours: Fe1 has 8 Fe (4 at 2.49 and 4 at 2.69 Å) and 4 As at 2.49 Å [FeAs₄ tetrahedron, angles 100 to 115°]. Fe2 has 4 Fe at 2.49 Å and 5 As (1 at 2.49 and 4 at 2.69 Å) [1 more As at 3.21 Å]. As has 9 Fe (5 at 2.49 and 4 at 2.69 Å).", "DFT ends in this structure both from the starting structure and from a learned potential's guess.", "Formation energy: −0.049 eV per atom, from ferromagnetic bcc Fe (space group Im-3m) and grey As (space group R-3m).", "Magnetism: antiferromagnetic, with no net moment. Spins are parallel out to 2.69 Å, and opposed in all of the Fe2–Fe2 pairs at 3.68 Å and in none of the Fe1–Fe1 pairs at 3.81 Å. The spins form (001) layers 1.6 to 2.5 Å apart, three up and three down. The moments within atomic spheres, whose radii are about 0.4 of each atom's shortest bond and so grow with it, are Fe1 ±2.58, Fe2 ±2.92 μB.", "This is the lowest state found from 16 collinear starts. On the structure relaxed from parallel spins, rougher runs with fewer k-points give the states these energies in meV per Fe, by the share of pairs that are opposed: this order (none of Fe1–Fe2 at 2.50 Å, none of Fe1–Fe1 at 2.67 Å and all of Fe2–Fe2 at 3.67 Å), −1.2; parallel, 0; 1/4 of Fe1–Fe2 at 2.50 Å, 1/4 of Fe1–Fe1 at 2.67 Å and half of Fe2–Fe2 at 3.67 Å, +55; all of Fe1–Fe2 at 2.50 Å, none of Fe1–Fe1 at 2.67 Å and all of Fe2–Fe2 at 3.67 Å, +272. With each relaxed and with the full k-points, this state lies 4.1 meV per Fe below parallel spins. The list leaves out further states, from +59 up.", "Band gap (r²SCAN+D4): none, so it is a metal. The density of states at the Fermi level, averaged over about 0.1 eV, is 0.44 per eV per atom."]}, "run_times": {"this_calculation": ["r²SCAN+D4 single point, 16 runs: from 6 s (6 atoms, 384 k-points, light settings) to 39 s (6 atoms, 972 k-points, spin-polarised) on 4 vCPUs, summing to 3.4 min.", "r²SCAN+D4 single point, 7 runs (spin-polarised): from 6 s (12 atoms, 192 k-points, light settings) to 19 s (12 atoms, 250 k-points, light settings) on 16 vCPUs, summing to 72 s.", "r²SCAN+D4 relaxation, 6 runs (spin-polarised): from 17 s (12 atoms, 256 k-points, 7 steps) to 49 s (24 atoms, 128 k-points, 10 steps) on 16 vCPUs, summing to 2.5 min.", "r²SCAN+D4 relaxation (6 atoms, 192 k-points, spin-polarised, 6 steps): 18 s on 4 vCPUs (Intel Xeon).", "r²SCAN+D4 single point (6 atoms, 384 k-points, spin-polarised, light settings): 10 s on 4 vCPUs (AMD EPYC).", "r²SCAN+D4 single point with band energies (12 atoms, 486 k-points, bands at 126 k-points, spin-polarised): 16 s on 16 vCPUs (Intel Xeon).", "Together these used 78 vCPU-minutes."]}}